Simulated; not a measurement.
{"formula": "BaSe", "space_group": "R3m", "property": "band gap", "method": {"name": "HSE06, without phonons or spin–orbit coupling, but for the values that name the coupling", "program": "dft", "known_error": "In our tests on 150 semiconductors to which it gave 1 to 4 eV, HSE06 missed the measured gap by 0.3 eV on average, and was up to about 1 eV too narrow in ionic ones."}, "notes": ["In our tests on 16 gaps under 4 eV, HSE06 with the coupling was 0.2 eV narrower than measured on average, and it can be 1 eV narrower in an ionic crystal.", "Coordinates of k are in the reciprocal axes of the conventional cell."], "values": {"band_gap_eV": 2.87, "gap_type": "indirect", "valence_top_at": "Γ", "conduction_bottom_at": "zone-boundary point k = (0, 0.5, 1)", "least_direct_gap_eV": 3.22, "least_direct_gap_at": "zone-boundary point k = (0, 0.5, 1)", "band_gap_with_spin_orbit_eV": 2.81}, "measured": ["Measured on BaSe (Fm-3m): band gap 3.58 eV.", "Measured on BaSe (Fm-3m): band gap 3.7 eV.", "Measured on BaSe (Fm-3m): band gap 3.6 eV.", "Measured on BaSe (NaCl type, Fm-3m): smallest direct gap 3.66 eV (single crystal, 2 K, direct gap at X point).", "Measured on BaSe (phase not stated): smallest direct gap 3.66 eV (2 K, at X)."], "structure": {"cell": {"a": 4.562, "c": 23.98}, "sites": [["Ba", "3a", 0, 0, 0], ["Ba", "3a", 0, 0, 0.1688], ["Se", "3a", 0, 0, 0.4167], ["Se", "3a", 0, 0, 0.5852]], "relaxed_in": "r²SCAN+rVV10", "starting_structure": "a calculated one from the Alexandria database"}, "ground_state": {"method": "r²SCAN+rVV10", "program": "dft", "energy_above_hull_meV_per_atom": 80, "band_gap_eV": 2.35, "magnetic_order": "none"}, "notes_on_the_results": {"notes": ["The gap with spin–orbit coupling is HSE06's, less the 0.06 eV that the coupling takes from the gap in r²SCAN on this structure.", "The remaining notes are on the crystal's structure and ground state.", "The crystal lies 80 meV per atom above another structure of this formula, a measured one (COD 9008601) in space group Fm-3m."]}, "run_times": {"this_property": ["HSE06 single point with band energies (4 atoms, 64 k-points, bands at 2 k-points): 12 s on 16 vCPUs (AMD EPYC).", "r²SCAN single point, 2 runs (4 atoms): 5 s (64 k-points) and 7 s (256 k-points) on 4 vCPUs (AMD EPYC).", "r²SCAN single point with band energies, 2 runs (4 atoms, 64 k-points): 5 s (bands at 9 k-points) and 9 s (bands at 48 k-points) on 4 vCPUs (AMD EPYC).", "r²SCAN+SOC single point with band energies (4 atoms, 64 k-points, with a search for the band edges over many further k-points): 10 s on 16 vCPUs (AMD EPYC).", "Together these used 7.6 vCPU-minutes.", "Of these, the runs added for a study of the band edges with spin–orbit coupling (methods run: r²SCAN, r²SCAN+SOC) used 4.4 vCPU-minutes.", "A calculation may also rest on runs that weren't added for it."]}}